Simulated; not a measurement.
{"series": "Wet etching by H₂O₂, keeping its O–O bond, with 3 further water molecules: M(OH)₃–NH₂", "what_changes": "the element M", "about": "These values are gathered from the members' own records, and the series may have further members that aren't given here. A pair of members is compared in the methods that have both. The methods disagree on it if two put it in opposite orders, each by more than any stated margin, and it's otherwise too close to tell if one is within that margin. Signs are counted likewise. A percentage is null where the mean size is within the margin. Agreement between methods doesn't show that they're right.", "quantities": [{"quantity": "the free-energy barrier at 25 °C, in kJ/mol, as the largest rise from the separate reactants, their complex or an intermediate", "methods_and_checks": ["Each cluster is a free molecule, whose name gives the bond that breaks after a dash, or as atoms 1 and 2 of its SMILES, and one step's rate isn't a film's etch rate. The functionals' values are def2-TZVPD single points by PySCF 2.15.1, in SMD water unless another continuum is named, on B3LYP-D4's structures, which a learned potential proposed, and with B3LYP-D4's vibrations. Any CCSD(T) is Psi4 1.11's DLPNO, with MP2's correction to the basis limit and ωB97M-V's solvation. The separate reactants are the cluster alone, and the etchant with its waters, each at 1 mol/L but for water, which is pure. Every method's barrier is along the path whose top is the lowest found by ωB97M-V, though it may start from a minimum beside that path, and every method's highest free energy is on that same path, which needn't be the lowest by the other methods. These calculations missed their check against measurements. ωB97M-V's barriers are 13 kJ/mol (17%) off on average for molecules in water, and order 49 of 53 clearly different pairs rightly, but its differences are about as far off as the measured ones are large. Against films' etch rates it's 27 kJ/mol (30%) off for Si, Ge and their compounds, and 44 (54%) too low for metals' oxides. It orders only 24 of 35 clear pairs of films rightly, and wrongly makes nitride faster than silica in dilute HF, and Ge slower than Si in H₂O₂.", {"for": ["Ti(OH)₃–NH₂", "Hf(OH)₃–NH₂"], "about": "A metal starts with at most four neighbours here, fewer than it has in many solids, and so may react far more easily than its film. Its levels include its uptake of water, which is taken to be fast, so they aren't like for like with a nonmetal's. It can take up only the case's own few waters, which it shares with any second metal, so it may still have too few."}], "members": [{"member": "Ge(OH)₃–NH₂", "note": "Associative.", "ωB97M-V": 51.9, "PBE0-D3(BJ)": 47.2, "r²SCAN-D4": 43.1, "LC-ωPBE-D3(BJ)": 48.8, "ωB97M-V in C-PCM": 54.2}, {"member": "Ti(OH)₃–NH₂", "note": "Binding first. The cluster's form has NH₃(Ti) and O(Ti) in place of the named form's NH₂(Ti) and OH(Ti), since none was found that is clearly lower by ωB97M-V.", "ωB97M-V": 41.1, "PBE0-D3(BJ)": 46.9, "r²SCAN-D4": 40.8, "LC-ωPBE-D3(BJ)": 45.2, "ωB97M-V in C-PCM": 35.8}, {"member": "Hf(OH)₃–NH₂", "note": "Binding first.", "ωB97M-V": 51.0, "PBE0-D3(BJ)": 47.6, "r²SCAN-D4": 50.4, "LC-ωPBE-D3(BJ)": 53.6, "ωB97M-V in C-PCM": 56.3}], "agreement": {"margin": 4.0, "all methods": {"on_each_member's_sign": {"agree": 3, "disagree": 0}, "on_each_pair's_order": {"agree": 0, "disagree": 0, "too_close_to_tell": 3}}, "PBE0-D3(BJ) against ωB97M-V": {"on_each_member's_sign": {"agree": 3, "disagree": 0}, "on_each_pair's_order": {"agree": 0, "disagree": 0, "too_close_to_tell": 3}, "mean_difference": -0.767, "mean_absolute_difference_as_percent_of_the_mean_size": 9.7, "mean_absolute_difference_in_changes_between_members_as_percent_of_their_mean_size": 97.2}, "r²SCAN-D4 against ωB97M-V": {"on_each_member's_sign": {"agree": 3, "disagree": 0}, "on_each_pair's_order": {"agree": 1, "disagree": 0, "too_close_to_tell": 2}, "mean_difference": -3.23, "mean_absolute_difference_as_percent_of_the_mean_size": 6.7, "mean_absolute_difference_in_changes_between_members_as_percent_of_their_mean_size": 78.7}, "LC-ωPBE-D3(BJ) against ωB97M-V": {"on_each_member's_sign": {"agree": 3, "disagree": 0}, "on_each_pair's_order": {"agree": 1, "disagree": 0, "too_close_to_tell": 2}, "mean_difference": 1.2, "mean_absolute_difference_as_percent_of_the_mean_size": 6.8, "mean_absolute_difference_in_changes_between_members_as_percent_of_their_mean_size": 66.7}, "ωB97M-V in C-PCM against ωB97M-V": {"on_each_member's_sign": {"agree": 3, "disagree": 0}, "on_each_pair's_order": {"agree": 2, "disagree": 0, "too_close_to_tell": 1}, "mean_difference": 0.767, "mean_absolute_difference_as_percent_of_the_mean_size": 9.0, "mean_absolute_difference_in_changes_between_members_as_percent_of_their_mean_size": 98.1}}}, {"quantity": "the path's highest free energy above the separate reactants at 25 °C, in kJ/mol", "methods_and_checks": ["Each cluster is a free molecule, whose name gives the bond that breaks after a dash, or as atoms 1 and 2 of its SMILES, and one step's rate isn't a film's etch rate. The functionals' values are def2-TZVPD single points by PySCF 2.15.1, in SMD water unless another continuum is named, on B3LYP-D4's structures, which a learned potential proposed, and with B3LYP-D4's vibrations. Any CCSD(T) is Psi4 1.11's DLPNO, with MP2's correction to the basis limit and ωB97M-V's solvation. The separate reactants are the cluster alone, and the etchant with its waters, each at 1 mol/L but for water, which is pure. Every method's barrier is along the path whose top is the lowest found by ωB97M-V, though it may start from a minimum beside that path, and every method's highest free energy is on that same path, which needn't be the lowest by the other methods. These calculations missed their check against measurements. ωB97M-V's barriers are 13 kJ/mol (17%) off on average for molecules in water, and order 49 of 53 clearly different pairs rightly, but its differences are about as far off as the measured ones are large. Against films' etch rates it's 27 kJ/mol (30%) off for Si, Ge and their compounds, and 44 (54%) too low for metals' oxides. It orders only 24 of 35 clear pairs of films rightly, and wrongly makes nitride faster than silica in dilute HF, and Ge slower than Si in H₂O₂.", {"for": ["Ti(OH)₃–NH₂", "Hf(OH)₃–NH₂"], "about": "A metal starts with at most four neighbours here, fewer than it has in many solids, and so may react far more easily than its film. Its levels include its uptake of water, which is taken to be fast, so they aren't like for like with a nonmetal's. It can take up only the case's own few waters, which it shares with any second metal, so it may still have too few."}], "members": [{"member": "Ge(OH)₃–NH₂", "ωB97M-V": 51.9, "PBE0-D3(BJ)": 39.5, "r²SCAN-D4": 23.3, "LC-ωPBE-D3(BJ)": 48.8, "ωB97M-V in C-PCM": 50.6}, {"member": "Ti(OH)₃–NH₂", "ωB97M-V": 20.3, "PBE0-D3(BJ)": 19.0, "r²SCAN-D4": 1.5, "LC-ωPBE-D3(BJ)": 18.6, "ωB97M-V in C-PCM": 13.0}, {"member": "Hf(OH)₃–NH₂", "ωB97M-V": -79.0, "PBE0-D3(BJ)": -71.2, "r²SCAN-D4": -92.9, "LC-ωPBE-D3(BJ)": -73.8, "ωB97M-V in C-PCM": -90.8}], "agreement": {"margin": 4.0, "all methods": {"on_each_member's_sign": {"agree": 2, "disagree": 0, "too_close_to_tell": 1}, "on_each_pair's_order": {"agree": 3, "disagree": 0}}, "PBE0-D3(BJ) against ωB97M-V": {"on_each_member's_sign": {"agree": 3, "disagree": 0}, "on_each_pair's_order": {"agree": 3, "disagree": 0}, "mean_difference": -1.97, "mean_absolute_difference_as_percent_of_the_mean_size": 14.2, "mean_absolute_difference_in_changes_between_members_as_percent_of_their_mean_size": 15.4}, "r²SCAN-D4 against ωB97M-V": {"on_each_member's_sign": {"agree": 2, "disagree": 0, "too_close_to_tell": 1}, "on_each_pair's_order": {"agree": 3, "disagree": 0}, "mean_difference": -20.4, "mean_absolute_difference_as_percent_of_the_mean_size": 40.5, "mean_absolute_difference_in_changes_between_members_as_percent_of_their_mean_size": 11.2}, "LC-ωPBE-D3(BJ) against ωB97M-V": {"on_each_member's_sign": {"agree": 3, "disagree": 0}, "on_each_pair's_order": {"agree": 3, "disagree": 0}, "mean_difference": 0.133, "mean_absolute_difference_as_percent_of_the_mean_size": 6.6, "mean_absolute_difference_in_changes_between_members_as_percent_of_their_mean_size": 6.3}, "ωB97M-V in C-PCM against ωB97M-V": {"on_each_member's_sign": {"agree": 3, "disagree": 0}, "on_each_pair's_order": {"agree": 3, "disagree": 0}, "mean_difference": -6.8, "mean_absolute_difference_as_percent_of_the_mean_size": 13.5, "mean_absolute_difference_in_changes_between_members_as_percent_of_their_mean_size": 8.0}}}, {"quantity": "the free energy of the whole reaction with the neutral reagent, between separate molecules with no explicit water at 25 °C, in kJ/mol", "methods_and_checks": ["Each cluster is a free molecule, whose name gives the bond that breaks after a dash, or as atoms 1 and 2 of its SMILES, and one step's rate isn't a film's etch rate. The functionals' values are def2-TZVPD single points by PySCF 2.15.1, in SMD water unless another continuum is named, on B3LYP-D4's structures, which a learned potential proposed, and with B3LYP-D4's vibrations. Any CCSD(T) is Psi4 1.11's DLPNO, with MP2's correction to the basis limit and ωB97M-V's solvation. The separate reactants are the cluster alone, and the etchant with its waters, each at 1 mol/L but for water, which is pure.", "Against eight measured equilibria, ωB97M-V's net reactions are 28 kJ/mol (109%) too favourable for the four in which HF replaces a borate's OH, and 6 (47%) off on average for the rest."], "members": [{"member": "Ge(OH)₃–NH₂", "ωB97M-V": -1.0, "PBE0-D3(BJ)": 1.2, "r²SCAN-D4": -7.9, "LC-ωPBE-D3(BJ)": 3.4, "CCSD(T)": -1.7, "ωB97M-V in C-PCM": -6.0}, {"member": "Ti(OH)₃–NH₂", "note": "The form of [NH2][Ti]([OH])([OH])[OH] that is used has NH₃(Ti) and O(Ti) in place of the named form's NH₂(Ti) and OH(Ti), since none was found that is clearly lower by ωB97M-V.", "ωB97M-V": -15.9, "PBE0-D3(BJ)": -13.8, "r²SCAN-D4": -28.0, "LC-ωPBE-D3(BJ)": -6.2, "CCSD(T)": 12.2, "ωB97M-V in C-PCM": -28.2}, {"member": "Hf(OH)₃–NH₂", "ωB97M-V": -72.8, "PBE0-D3(BJ)": -67.5, "r²SCAN-D4": -79.7, "LC-ωPBE-D3(BJ)": -69.3, "CCSD(T)": -78.5, "ωB97M-V in C-PCM": -73.5}], "agreement": {"margin": 4.0, "all methods": {"on_each_member's_sign": {"agree": 1, "disagree": 1, "too_close_to_tell": 1}, "on_each_pair's_order": {"agree": 2, "disagree": 1}}, "PBE0-D3(BJ) against ωB97M-V": {"on_each_member's_sign": {"agree": 2, "disagree": 0, "too_close_to_tell": 1}, "on_each_pair's_order": {"agree": 3, "disagree": 0}, "mean_difference": 3.2, "mean_absolute_difference_as_percent_of_the_mean_size": 10.7, "mean_absolute_difference_in_changes_between_members_as_percent_of_their_mean_size": 4.5}, "r²SCAN-D4 against ωB97M-V": {"on_each_member's_sign": {"agree": 2, "disagree": 0, "too_close_to_tell": 1}, "on_each_pair's_order": {"agree": 3, "disagree": 0}, "mean_difference": -8.63, "mean_absolute_difference_as_percent_of_the_mean_size": 28.9, "mean_absolute_difference_in_changes_between_members_as_percent_of_their_mean_size": 7.2}, "LC-ωPBE-D3(BJ) against ωB97M-V": {"on_each_member's_sign": {"agree": 2, "disagree": 0, "too_close_to_tell": 1}, "on_each_pair's_order": {"agree": 3, "disagree": 0}, "mean_difference": 5.87, "mean_absolute_difference_as_percent_of_the_mean_size": 19.6, "mean_absolute_difference_in_changes_between_members_as_percent_of_their_mean_size": 8.6}, "CCSD(T) against ωB97M-V": {"on_each_member's_sign": {"agree": 1, "disagree": 1, "too_close_to_tell": 1}, "on_each_pair's_order": {"agree": 2, "disagree": 1}, "mean_difference": 7.23, "mean_absolute_difference_as_percent_of_the_mean_size": 38.5, "mean_absolute_difference_in_changes_between_members_as_percent_of_their_mean_size": 47.1}, "ωB97M-V in C-PCM against ωB97M-V": {"on_each_member's_sign": {"agree": 2, "disagree": 0, "too_close_to_tell": 1}, "on_each_pair's_order": {"agree": 3, "disagree": 0}, "mean_difference": -6.0, "mean_absolute_difference_as_percent_of_the_mean_size": 20.1, "mean_absolute_difference_in_changes_between_members_as_percent_of_their_mean_size": 16.2}}}]}